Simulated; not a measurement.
{"formula": "SrAg2SiS4", "space_group": "I222", "property": "electric field gradients and quadrupole couplings", "method": {"name": "r²SCAN", "program": "dft", "known_error": "In our tests on 74 crystals, 83 quadrupole couplings of various elements lay typically 10% from the measured ones, and within 25% four times in five, though small ones can be far off."}, "notes": ["The gradients are for atoms at rest. Vzz is the tensor's principal value of largest size. A coupling is the size of eQVzz/h, for the isotope's tabulated quadrupole moment Q (Stone, IAEA, INDC(NDS)-0833, 2021).", "The remaining notes are on the crystal's structure and ground state.", "r²SCAN puts Cu's and Ag's filled d levels too high, so such a compound's gap is typically 0.6 to 1.1 eV too narrow, and can close."], "caution": "Some of these results are doubtful; see the notes after them.", "structure": {"cell": {"a": 6.747, "b": 6.841, "c": 7.626}, "sites": [["Ag", "4i", 0, 0, 0.2966], ["Sr", "2b", 0.5, 0, 0], ["Si", "2d", 0, 0.5, 0], ["S", "8k", 0.1827, 0.3164, 0.8422]], "relaxed_in": "r²SCAN", "starting_structure": "a calculated one, made by putting other elements into a structure from the Materials Project or the Crystallography Open Database and relaxing it with the learned potential PET-OMat"}, "values": {"sites": {"Ag": {"Vzz_1e21_V_per_m2": 11.9, "asymmetry": 0.95}, "Sr": {"Vzz_1e21_V_per_m2": -3.4, "asymmetry": 0.14, "isotope": "87Sr", "quadrupole_coupling_size_MHz": 25.1, "highest_NQR_line_MHz": 4.18}, "Si": {"Vzz_1e21_V_per_m2": 0.65, "asymmetry": 0.02}, "S": {"Vzz_1e21_V_per_m2": 9.18, "asymmetry": 0.72, "Vzz_axis": "towards a neighbouring Si", "isotope": "33S", "quadrupole_coupling_size_MHz": 15.4, "highest_NQR_line_MHz": 8.34}}}, "ground_state": {"method": "r²SCAN", "program": "dft", "energy_above_hull_meV_per_atom": 0, "magnetic_order": "none"}, "notes_on_the_results": {"notes": ["By Löwdin's projections, S's p orbital along the axis of Vzz holds 1.38 electrons, and the two across it 1.71 each on average. These counts move charge from anions to cations, so they compare only between sites with like neighbours, and to about 0.03 electron. In our tests such counts followed large changes of a gradient, but not always those of about 10%.", "Where the asymmetry is near 1, Vzz's sign and axis say little."]}, "run_times": {"this_property": ["r²SCAN single point with electric field gradients (8 atoms, 6×6×6 k-mesh): 10 s on 4 vCPUs (AMD EPYC).", "r²SCAN single point (8 atoms, 6×6×6 k-mesh): 12 s on 4 vCPUs (AMD EPYC).", "Together these used 88 vCPU-seconds."]}}